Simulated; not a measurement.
{"formula": "La6RhAl2", "space_group": "P-62m", "property": "plasma frequency and Fermi velocity", "method": {"name": "r²SCAN", "program": "The DFT code and BoltzTraP2 26.3.1", "known_error": "In our tests on 28 metals, its plasma frequencies missed the measured ones by 13% in the median and were mostly too high, most of all in the magnets Fe and FeSn, at 1.7 and 2.6 times the measured."}, "notes": ["BoltzTraP2 interpolated the bands from 1260 irreducible k-points. The sums over the Fermi surface are at 300 K, without spin–orbit coupling. The plasma frequency is Drude's, unscreened. All electrons are taken to have one mean free path λ, which isn't calculated. Correlations that make electrons heavier are left out.", "These are the figures of the magnetic order that is given, and can change much with that order."], "caution": "The crystal's structure or ground state is in some doubt; see the notes after the results.", "structure": {"cell": {"a": 8.942, "c": 3.917}, "sites": [["La", "3f", 0.4069, 0, 0], ["La", "3g", 0.7574, 0, 0.5], ["Rh", "1a", 0, 0, 0], ["Al", "2d", "1/3", "2/3", 0.5]], "relaxed_in": "r²SCAN", "starting_structure": "a calculated one from the Alexandria database"}, "values": {"plasma_frequency_eV": 1.87, "rms_fermi_velocity_1e5_m_per_s": 1.85, "resistivity_times_mean_free_path_1e-16_ohm_m2": 28.9, "lowest_plasma_frequency_eV": 1.36, "highest_plasma_frequency_eV": 2.6, "resistivity_times_mean_free_path_along_best_axis_1e-16_ohm_m2": 15.7, "resistivity_times_mean_free_path_along_worst_axis_1e-16_ohm_m2": 49.9}, "ground_state": {"method": "r²SCAN", "program": "dft", "energy_above_hull_meV_per_atom": 60, "magnetic_order": "antiferromagnetic"}, "notes_on_the_results": {"notes": ["The plasma frequency is 1.36 eV in the ab plane and 2.60 along c, with a root mean square of 1.87. On their own k-mesh, these sums have 1.17 states per eV and atom at the Fermi level.", "The resistivity times λ is 49.9 × 10⁻¹⁶ Ω m² in the ab plane and 15.7 along c, with a harmonic mean of 28.9.", "The remaining notes are on the crystal's structure and ground state.", "Only some starts reach its moments, and DFT often gives such a metal moments that the real one lacks, so this one's may not be real.", "In its magnetic order, a distortion shifts atoms by up to 0.02 Å, which is averaged out in the structure that is given."]}, "run_times": {"this_property": ["r²SCAN single point with band energies, 11 runs (18 atoms, 234 k-points, spin-polarised): from 2.5 min (bands at 40 k-points) to 5.2 min (bands at 320 k-points) on 16 vCPUs (AMD EPYC), summing to 50 min.", "BoltzTraP2, band interpolation and Boltzmann transport, 5 runs (18 atoms): from 5 s (28 bands, 40 irreducible k-points) to 17 s (32 bands, 1,260 irreducible k-points) on 4 vCPUs (AMD EPYC), summing to 40 s.", "Together these used 13 vCPU-hours."]}}